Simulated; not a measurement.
{"formula": "MnFe3Si4", "space_group": "R3", "property": "electric field gradients and quadrupole couplings", "method": {"name": "r²SCAN", "program": "dft", "known_error": "In our tests on 74 crystals, none a known magnet or with a U, 83 quadrupole couplings lay typically 10% from the measured ones, but small ones can be far off, and in four salts with nearly degenerate d orbitals Fe's Mössbauer splittings were mostly 1.6 to 3 times too large."}, "notes": ["The gradients are for atoms at rest. Vzz is the tensor's principal value of largest size. A coupling is the size of eQVzz/h, for the isotope's tabulated quadrupole moment Q (Stone, IAEA, INDC(NDS)-0833, 2021). A site's number counts its element's sites in the structure's order.", "The gradients are those of the magnetic state, whose order, uneven filling of the orbitals or slight distortion can give a site a gradient or an asymmetry that the structure's symmetry forbids. Where it makes a site's atoms differ, the largest is given. An NQR line leaves out the hyperfine field of that order, which would split it.", "The remaining notes are on the crystal's structure and ground state.", "r²SCAN puts the magnetic metals Cr, Fe and Co too low in energy beside many of their compounds, so one that has been made can seem unstable, most of all where that element is among its competing phases.", "r²SCAN can give a metal moments that are too large, or that the real one lacks, and can choose the wrong order."], "caution": "Some of these results are doubtful; see the notes after them.", "structure": {"cell": {"a": 6.284, "c": 7.803}, "sites": [["Mn", "3a", 0, 0, 0], ["Fe", "9b", 0.0187, 0.7545, 0.4806], ["Si", "3a", 0, 0, 0.6993], ["Si", "9b", 0.1018, 0.4007, 0.9157]], "relaxed_in": "r²SCAN", "starting_structure": "a calculated one from the Open Quantum Materials Database"}, "values": {"sites": {"Mn": {"Vzz_1e21_V_per_m2": -0.79, "asymmetry": 0.0, "Vzz_axis": "along c (towards a neighbouring Si)", "isotope": "55Mn", "quadrupole_coupling_size_MHz": 6.31, "highest_NQR_line_MHz": 1.89}, "Fe": {"Vzz_1e21_V_per_m2": -1.64, "asymmetry": 0.24}, "Si1": {"Vzz_1e21_V_per_m2": -2.77, "asymmetry": 0.0}, "Si2": {"Vzz_1e21_V_per_m2": -3.24, "asymmetry": 0.17}}}, "ground_state": {"method": "r²SCAN", "program": "dft", "energy_above_hull_meV_per_atom": 24, "magnetic_order": "ferromagnetic"}, "notes_on_the_results": {"notes": ["By Löwdin's projections, Mn's d orbitals hold 6.02 electrons, and dxy + dx²−y² − (dxz + dyz)/2 − dz² is −0.07, with z along the axis of Vzz. These counts move charge from anions to cations, so they compare only between sites with like neighbours, and to about 0.03 electron. A positive imbalance makes Vzz more positive, but uneven p orbitals, which aren't counted, often outweigh it.", "At Fe, Si1 and Si2, a coarser mesh of k-points may change the gradient by up to a quarter, or by 0.04 × 10²¹ V/m² where it is small."]}, "run_times": {"this_property": ["r²SCAN single point with electric field gradients, 2 runs (8 atoms, spin-polarised): 72 s (2,000 k-points) and 2.4 min (4,394 k-points) on 16 vCPUs (AMD EPYC).", "r²SCAN single point (8 atoms, 1,024 k-points, spin-polarised): 40 s on 16 vCPUs (AMD EPYC).", "Together these used 68 vCPU-minutes."]}}